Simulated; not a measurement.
{"formula": "CaAu5In2", "space_group": "Immm", "property": "electric field gradients and quadrupole couplings", "method": {"name": "r²SCAN", "program": "dft", "known_error": "These runs use's own PAW data, which differ from the ground state's."}, "notes": ["The gradients are for atoms at rest. Vzz is the tensor's principal value of largest size. A coupling is the size of eQVzz/h, for the isotope's tabulated quadrupole moment Q (Stone, IAEA, INDC(NDS)-0833, 2021). A site's number counts its element's sites in the structure's order.", "Spin–orbit coupling is left out, which can move the gradients at and beside Au and In. In our tests it moved some heavy elements' by next to nothing, and Bi's in Bi₂Se₃ by over half."], "caution": "Some of these results are doubtful; see the notes after them.", "structure": {"cell": {"a": 4.166, "b": 6.61, "c": 12.637}, "sites": [["Ca", "2a", 0, 0, 0], ["Au", "2d", 0.5, 0, 0.5], ["Au", "8l", 0, 0.22, 0.3861], ["In", "4j", 0.5, 0, 0.2699]], "relaxed_in": "r²SCAN", "starting_structure": "a guess, made by putting other elements into a known structure and scaling its cell"}, "values": {"sites": {"Ca": {"Vzz_1e21_V_per_m2": 2.74, "asymmetry": 0.15, "isotope": "43Ca", "quadrupole_coupling_size_MHz": 2.71, "highest_NQR_line_MHz": 0.579}, "Au1": {"Vzz_1e21_V_per_m2": 7.87, "asymmetry": 0.22, "Vzz_axis": "along b", "isotope": "197Au", "quadrupole_coupling_size_MHz": 104, "highest_NQR_line_MHz": 52.5}, "Au2": {"Vzz_1e21_V_per_m2": -10.4, "asymmetry": 0.4, "Vzz_axis": "towards a neighbouring In", "isotope": "197Au", "quadrupole_coupling_size_MHz": 137, "highest_NQR_line_MHz": 70.4}, "In": {"Vzz_1e21_V_per_m2": -11.1, "asymmetry": 1.0, "isotope": "115In", "quadrupole_coupling_size_MHz": 207, "highest_NQR_line_MHz": 31.6}}}, "ground_state": {"method": "r²SCAN", "program": "dft", "energy_above_hull_meV_per_atom": 58, "magnetic_order": "none"}, "notes_on_the_results": {"notes": ["By Löwdin's projections in the DFT code, Au1's d orbitals hold 9.73 electrons, and dxy + dx²−y² − (dxz + dyz)/2 − dz² is −0.02, with z along the axis of Vzz; Au2's d orbitals hold 9.71 electrons, and dxy + dx²−y² − (dxz + dyz)/2 − dz² is +0.02, with z along the axis of Vzz. These counts move charge from anions to cations, so they compare only between sites with like neighbours, and to about 0.03 electron. A positive imbalance makes Vzz more positive, but uneven p orbitals, which aren't counted, often outweigh it.", "The gradient at Au1 and Au2 is less sure than the known error says. Those of linear gold(I) were 11 to 38% too small, and those of square-planar gold(III) up to 1.9 mm/s off, most of all where the measured one is near zero.", "At Ca and In, a coarser mesh of k-points may change the gradient by up to a quarter, or by 0.04 × 10²¹ V/m² where it is small.", "Where the asymmetry is near 1, Vzz's sign and axis say little."]}, "run_times": {"this_property": ["r²SCAN single point with electric field gradients (8 atoms, 2,560 k-points): 3.1 min on 4 vCPUs (Intel Xeon).", "r²SCAN single point with electric field gradients on a coarser k-mesh as a check (8 atoms, 1,080 k-points): 35 s on 4 vCPUs (Intel Xeon).", "r²SCAN single point (8 atoms, 480 k-points): 23 s on 4 vCPUs (AMD EPYC).", "Together these used 16 vCPU-minutes."]}}